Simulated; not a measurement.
{"formula": "Pd4In3Ga4", "space_group": "Immm", "property": "relaxed structure and formation energy", "method": {"name": "r²SCAN", "program": "dft", "known_error": "On alloys and other crystals with few anions or none in our tests, it missed measured formation enthalpies by 0.05 eV per atom and volumes by 1.5% on average. Its competing phases and elements may have used any of our builds. Put on one zero, their energies agreed within 0.13 meV per atom in nine of ten, but about one magnetic run in fifty ended in another state."}, "notes": ["A learned potential took the relaxation's first steps, and DFT finished it. No distortion of lower symmetry was looked for, except any that an order of spins or orbitals brings, so the crystal may be unstable against one.", "The hull is built from a list of measured and predicted phases of these elements, in the same method. Most of those were relaxed by a learned potential and then loosely by DFT, which in a few left the potential's cell as it was.", "In our tests the cohesive energies of 22 transition metals missed by 0.4 eV per atom on average, and a compound carries its elements' errors in proportion.", "The states at the Fermi level are averaged over about 0.1 eV.", "A label such as Pd1 counts that element's sites, in the structure's order.", "The formation energy is relative to fcc Pd (ferromagnetic in r²SCAN, unlike the real metal; the moments lower that metal by about 10 meV per Pd atom), tetragonal In and α-Ga.", "Our list of phases has no other structure of this formula, so none was compared."], "values": {"formation_energy_eV_per_atom": -0.399, "energy_above_hull_meV_per_atom": 111, "cohesive_energy_eV_per_atom": 3.58, "band_gap_eV": 0.0, "states_at_fermi_level_per_eV_per_atom": 0.35, "unenhanced_sommerfeld_coefficient_mJ_per_K2_per_mol_of_atoms": 0.82, "density_g_per_cm3": 8.92, "volume_Å3_per_atom": 17.76, "magnetic_order": "none", "dimensions_of_bonding": 3, "is_polar": false, "nearest_neighbours_Å": {"Pd–Ga": 2.57, "Pd–In": 2.73}, "neighbours": {"Pd1": "2 Ga at 2.62 Å, 6 In (2 at 2.74 and 4 at 2.89 Å) and 2 Pd at 3.19 Å", "Pd2": "6 Ga (4 at 2.57 and 2 at 2.74 Å) and 2 In at 2.73 Å", "In1": "4 Pd at 2.74 Å, 2 In at 3.19 Å and 8 Ga at 3.43 Å", "In2": "6 Pd (2 at 2.73 and 4 at 2.89 Å), 3 In (1 at 2.89 and 2 at 3.19 Å) and 4 Ga at 3.17 Å", "Ga": "4 Pd (2 at 2.57, 1 at 2.62 and 1 at 2.74 Å), 5 Ga (2 at 2.90, 2 at 3.19 and 1 at 3.29 Å) and 4 In (2 at 3.17 and 2 at 3.43 Å)"}, "lowest_mixture_of_other_formulas": [{"formula": "Pd2Ga3", "space_group": "P-3m1", "share_of_atoms": 0.584, "formation_energy_eV_per_atom": -0.538, "structure_is_by_analogy": true}, {"formula": "Pd3In7", "space_group": "Im-3m", "share_of_atoms": 0.39, "formation_energy_eV_per_atom": -0.458, "structure_is_from": "the Materials Project"}, {"formula": "PdGa", "space_group": "P2_13", "share_of_atoms": 0.026, "formation_energy_eV_per_atom": -0.656, "structure_is_from": "the Materials Project"}], "energy_above_that_mixture_meV_per_atom": 111}, "structure": {"cell": {"a": 3.193, "b": 8.313, "c": 14.722}, "sites": [["Pd", "4g", 0, 0.2316, 0], ["Pd", "4i", 0, 0, 0.2483], ["In", "2c", 0.5, 0.5, 0], ["In", "4j", 0.5, 0, 0.0982], ["Ga", "8l", 0, 0.302, 0.1731]], "relaxed_in": "r²SCAN", "before_relaxation": {"source": "a calculated one from the Alexandria database", "space_group": "Immm", "cell": {"a": 3.164, "b": 8.485, "c": 14.999}, "sites": [["Pd", "4g", 0, 0.2312, 0], ["Pd", "4i", 0, 0, 0.2487], ["In", "2c", 0.5, 0.5, 0], ["In", "4j", 0.5, 0, 0.098], ["Ga", "8l", 0, 0.3022, 0.1712]]}}, "notes_on_the_results": {"notes": ["No lower state came from starting with parallel spins."]}, "run_times": {"relaxation_and_ground_state": ["The learned potential PET-MAD, first guess at the structure, which DFT may not use (11 atoms): 13 s on 4 vCPUs (Intel Xeon).", "r²SCAN single point, 5 runs (11 atoms): from 13 s (192 k-points, light settings) to 34 s (480 k-points) on 4 vCPUs (Intel Xeon), summing to 1.9 min.", "r²SCAN relaxation, 2 runs (11 atoms): 13 s (480 k-points, 5 steps) and 29 s (225 k-points, 10 steps) on 16 vCPUs (Intel Xeon).", "r²SCAN single point with band energies (11 atoms, 225 k-points, bands at 205 k-points): 15 s on 16 vCPUs (Intel Xeon).", "Together these used 24 vCPU-minutes."]}}